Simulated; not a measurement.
{"material": "amorphous Zn₆₉Hf₂₆Si₅ oxide", "nominal_atomic_percent": {"Hf": 11.26, "O": 56.71, "Si": 2.16, "Zn": 29.87}, "how_its_cells_were_made": "The learned potential PET-MAD-S 1.6 cooled 6 melts of about 100 atoms (starting temperature 3700 to 4400 K) at 82 to 97 K/ps, with its pressure corrected to DFT's, to 45% of their starting temperature, and then to 300 K in a few ps. VASP, in r²SCAN+rVV10 without spin, then relaxed each glass's atoms and volume at 0 K. Springs kept the hot anions from pairing. So fast a quench leaves more disorder than a real glass has, and the composition may really crystallise or unmix.", "cell": "Number 5 of 6. One cell's values scatter about the glass's.", "atoms_in_the_cell": {"Hf": 11, "O": 56, "Si": 2, "Zn": 30}, "structure": {"method": "A learned potential's quench, last relaxed in r²SCAN+rVV10 by our DFT code.", "cubic_cell_side_angstrom": 10.68, "positions_angstrom": {"Hf": [[3.16, 1.52, 10.07], [3.15, 5.37, 10.18], [6.49, 1.54, 8.87], [7.74, 8.66, 8.49], [3.21, 9.98, 1.93], [10.43, 5.57, 4.9], [10.23, 0.63, 8.92], [2.78, 3.09, 4.82], [0.27, 5.57, 1.72], [2.12, 10.68, 7.2], [0.24, 1.44, 2.09]], "O": [[7.01, 10.25, 2.37], [4.63, 2.33, 8.87], [9.81, 8.49, 3.7], [1.4, 9.1, 6.0], [10.13, 1.76, 10.64], [10.42, 3.82, 8.27], [4.43, 0.01, 3.27], [3.81, 7.22, 6.91], [7.75, 5.32, 8.61], [7.29, 7.82, 10.48], [2.84, 4.19, 6.64], [5.13, 5.38, 0.59], [8.93, 2.19, 2.35], [4.7, 5.34, 8.57], [5.79, 4.96, 5.81], [8.65, 6.17, 5.57], [1.82, 6.1, 8.96], [4.3, 2.46, 1.16], [9.94, 10.19, 1.59], [1.82, 1.94, 3.39], [1.99, 1.7, 6.12], [2.26, 5.94, 1.15], [6.38, 10.15, 8.5], [1.03, 6.25, 3.54], [10.59, 7.69, 1.15], [10.16, 0.7, 3.98], [7.3, 3.17, 9.95], [6.7, 2.93, 7.23], [9.01, 9.8, 9.71], [0.51, 6.48, 6.55], [6.95, 0.84, 0.09], [6.49, 3.36, 3.22], [10.42, 0.59, 6.8], [1.42, 9.3, 2.75], [7.12, 0.95, 5.13], [0.69, 3.53, 1.63], [2.39, 3.55, 10.18], [4.37, 8.36, 1.67], [3.45, 4.35, 3.3], [4.41, 7.66, 9.51], [0.43, 3.76, 5.21], [9.94, 5.23, 0.0], [1.44, 1.54, 8.74], [6.33, 7.39, 7.66], [4.54, 2.38, 5.27], [3.82, 10.23, 6.16], [8.66, 9.04, 6.69], [0.71, 9.58, 8.61], [3.84, 7.39, 4.14], [9.43, 5.24, 3.02], [6.51, 7.93, 4.39], [1.9, 0.75, 0.96], [8.47, 1.37, 8.21], [9.58, 7.4, 8.74], [4.32, 10.67, 0.35], [3.29, 10.6, 8.78]], "Si": [[4.84, 6.94, 8.11], [10.57, 8.87, 2.3]], "Zn": [[10.63, 8.49, 10.04], [0.3, 3.5, 10.22], [8.28, 2.21, 0.57], [5.53, 7.35, 0.54], [0.35, 9.82, 4.65], [5.63, 0.97, 1.59], [6.24, 4.72, 9.77], [7.99, 9.92, 0.73], [4.78, 3.71, 7.2], [5.1, 0.51, 5.13], [3.28, 8.55, 5.46], [5.33, 6.51, 4.89], [8.43, 0.38, 6.42], [10.6, 5.75, 8.43], [2.92, 6.29, 2.98], [10.6, 8.33, 7.13], [2.32, 6.02, 7.01], [8.13, 0.69, 3.47], [5.11, 4.05, 2.11], [6.4, 3.06, 5.18], [2.61, 3.1, 1.91], [8.28, 8.0, 4.91], [1.41, 3.14, 7.51], [5.68, 8.97, 3.11], [7.28, 5.7, 6.79], [8.49, 6.32, 10.14], [4.73, 9.58, 9.43], [0.09, 1.89, 5.37], [8.46, 3.5, 8.21], [8.2, 3.91, 2.93]]}}, "density": {"method": "The volume that VASP's r²SCAN+rVV10 gave after the learned potential's quench.", "known_error": "It was 4% from the measured density (root mean square) in 45 oxide glasses and dense films.", "g_per_cm3": 6.65}, "thermal_conductivity": {"method": "Calculated by the harmonic theory of Allen and Feldman, in r²SCAN+rVV10 without spin, by our plane-wave PAW DFT code. That relaxed the cell's atoms again at its volume, to 0.003 eV/Å, and found its force constants by perturbation theory, at 500 eV and Γ. They were interpolated to 4×4×4 wavevectors, with the long-ranged forces of the Born charges. A mode's diffusivity sums its couplings to the others by the heat flux, and we gave that sum's delta function a Gaussian's standard deviation of 0.97 meV, which is four spacings of the lower half of the modes. The modes have Bose–Einstein statistics, and the structure is frozen at every temperature. Anharmonicity, the long free paths of sound waves, any electrons' heat and a film's interfaces are left out.", "known_error": "It usually reads low, and it failed its check on films. For about 55 bulk oxide glasses at room temperature, it gave a median 0.8 of the measured value, and 0.65 to 1.1 for eight in ten. About a quarter of those were measured as diffusivities, which we multiplied by our own heat capacities. For 19 oxide and nitride films the median was 0.8 too, but that range was 0.5 to 1.6, and it predicted the changes between one laboratory's films no better than assuming none. In–Zn and In–Ga–Zn oxides read 0.45 to 0.75, and no oxide of Hf or Zr could be checked. Other temperatures are nearly unchecked, and the cold values can be much lower still, as Si₃N₄'s was at 100 K.", "at_300_k_w_per_m_k": 0.726, "along_x_y_and_z_at_300_k_w_per_m_k": [0.763, 0.69, 0.725], "by_temperature_w_per_m_k": {"100 K": 0.407, "150 K": 0.534, "200 K": 0.622, "250 K": 0.684, "300 K": 0.726, "400 K": 0.778, "500 K": 0.806, "600 K": 0.823}}, "dielectric_response": {"method": "Perturbation theory in r²SCAN+rVV10 by our DFT code, on a shifted 2×2×2 mesh, with the ions' part from the harmonic modes at Γ. One soft mode can dominate that part in a cell.", "known_error": "These weren't themselves checked against measurements. In 356 oxide cells both constants were a median 2% above those of a method in VASP, whose static constant erred by about 25% against measured oxides. That one was 1.6 to 1.8 times too high for five of nine films with much La or Zr, and only 0.4 to 0.6 of the four highest measured constants, those of Nb₂O₅, SrTa₂O₆, LaLuO₃ and a bismuth borate.", "electronic_dielectric_constant": 4.01, "static_dielectric_constant": 15.0, "mean_born_charges_e": {"Hf": 4.78, "O": -2.19, "Si": 3.33, "Zn": 2.11}}, "run_times": ["r²SCAN+rVV10 relaxation, perturbation theory with a field and Allen–Feldman sums in our DFT code (99 atoms): 727 s on 16 vCPUs (AMD EPYC)."]}